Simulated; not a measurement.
{"formula": "V3Sn", "space_group": "Pm-3n", "property": "pair of antisites", "of": {"defect": "Sn and V on each other's sites", "charge": 0}, "method": {"name": "r²SCAN supercell, relaxed in a fixed cell", "program": "dft", "known_error": "It wasn't checked against measurement; in seven tests a larger cell changed it by up to 0.34 eV, and may change it by more where the two atoms aren't neighbours or leave their sites."}, "notes": ["Two nearby atoms of unlike elements, from among Sn and V, were exchanged in an antiferromagnetic supercell of 64 atoms that repeats every 10.1 Å, and all atoms were relaxed in the fixed cell.", "The values leave out spin–orbit coupling.", "The remaining notes are on the crystal's structure and ground state.", "r²SCAN can give a metal moments that are too large, or that the real one lacks, and can choose the wrong order.", "r²SCAN's large moments on V made several metals' volumes over 5% too large in our tests."], "caution": "The crystal's structure or ground state is in some doubt; see the notes after the results.", "structure": {"cell": {"a": 5.027}, "sites": [["V", "6c", 0.25, 0, 0.5], ["Sn", "2a", 0, 0, 0]], "relaxed_in": "r²SCAN", "starting_structure": "a measured one from the Crystallography Open Database"}, "values": {"energy_to_exchange_two_nearby_atoms_eV": 1.96}, "ground_state": {"method": "r²SCAN", "program": "dft", "energy_above_hull_meV_per_atom": 0, "magnetic_order": "antiferromagnetic"}, "notes_on_the_results": {"notes": ["The cheapest pair is Sn–V (2.83 Å), whose exchange takes 1.96 eV.", "The mean distance to the atoms that were nearest to each site goes from 2.81 to 2.71 Å with V on Sn's site (11 V and 1 Sn, which end at 2.57 to 2.82 Å) and from 2.65 to 2.83 Å with Sn on V's site (2 V and 2 Sn, which end at 2.61 to 3.06 Å).", "The exchanged atoms' moments: V −0.2 μB, against −1.5 on its own site. Each is counted in a sphere whose size follows the atom's shortest bond, so part of a change can come from that. It has a net moment of 1.57 μB.", "A learned potential (PET-OMat) gave DFT its first guesses, and found no other low minimum by pushing the atoms around this pair, leaving aside any in which it goes back. Also relaxed: Sn–V (2.79 Å), 0.04 eV higher.", "The remaining notes are on the crystal's structure and ground state.", "In its magnetic order, a distortion strains the crystal by up to 0.3% and shifts atoms by up to 0.04 Å, which is averaged out in the structure that is given.", "Spin–orbit coupling takes the ground state's density of states at the Fermi level from 0.18 to 0.30 per eV per atom."]}, "run_times": {"this_property": ["The learned potential PET-OMat, relaxations of a supercell with an antisite pair (64 atoms, 2 defect positions): 27 s on 16 vCPUs (Intel Xeon).", "r²SCAN relaxation in a fixed cell, 3 runs (64 atoms, 3×3×3 k-mesh, spin-polarised): from 46 min (4 steps) to 93 min (5 steps) on 16 vCPUs (AMD EPYC), summing to 3.2 h.", "r²SCAN single point, 5 runs (spin-polarised): from 43 s (8 atoms, 1,024 k-points) to 27 min (64 atoms, 3×3×3 k-mesh) on 16 vCPUs (AMD EPYC), summing to 81 min.", "r²SCAN single point (8 atoms, 6×6×6 k-mesh, spin-polarised): 23 s on 4 vCPUs (AMD EPYC).", "r²SCAN single point, 2 runs (64 atoms, 128 k-points, spin-polarised): 2.3 to 2.4 h each on 32 vCPUs.", "Together these used 225 vCPU-hours.", "Its runs, timed or not, include those on the perfect crystal."]}}